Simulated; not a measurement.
{"formula": "CsP", "space_group": "P2_12_12_1", "property": "refractive index and optical absorption", "method": {"name": "r²SCAN+rVV10 by independent particles, moved to HSE06's gap, without excitons, local fields, phonons or spin–orbit coupling", "program": "dft", "known_error": "In our tests on 54 crystals with direct gaps over 1.2 eV, it missed the refractive index measured below the gap by 3% on average, while Abbe numbers were about a quarter too high, and absorption near the edge was often only half the measured."}, "notes": ["The onsets share the error of HSE06's gap. In our tests on 150 semiconductors to which it gave 1 to 4 eV, HSE06 missed the measured gap by 0.3 eV on average, and was up to about 1 eV too narrow in ionic ones."], "caution": "Some of these results are doubtful; see the notes after them.", "values": {"refractive_index_at_long_wavelengths": 2.52, "electronic_permittivity": 6.36, "refractive_index_at_589_nm": 2.83, "refractive_index_at_589_nm_by_polarisation": {"along a": 3.05, "along b": 2.78, "along c": 2.75}, "birefringence_at_long_wavelengths": 0.425, "birefringence_at_589_nm": 0.296, "abbe_number": null, "onset_of_direct_absorption_at_1_per_μm_eV": 1.77, "onset_above_band_gap_eV": 0.26, "onset_of_direct_absorption_at_10_per_μm_eV": 2.28, "direct_absorption_at_589_nm_per_μm": 8.7, "efficiency_of_an_ideal_solar_cell_0.5_μm_thick_by_direct_absorption_percent": 23.4}, "structure": {"cell": {"a": 6.192, "b": 7.006, "c": 12.554}, "sites": [["Cs", "4a", 0.1132, 0.1295, 0.0878], ["Cs", "4a", 0.1568, 0.3493, 0.7198], ["P", "4a", 0.1091, 0.5979, 0.9743], ["P", "4a", 0.1545, 0.1882, 0.4104]], "relaxed_in": "r²SCAN+rVV10", "starting_structure": "a calculated one from the Alexandria database"}, "ground_state": {"method": "r²SCAN+rVV10", "program": "dft", "energy_above_hull_meV_per_atom": 15, "magnetic_order": "none"}, "notes_on_the_results": {"notes": ["Every transition is moved up by 0.42 eV, which makes the least direct gap 1.51 eV, as in HSE06. That is also its band gap.", "The transition across r²SCAN+rVV10's least direct gap, at Γ, is forbidden or nearly so: its Kane energy 2|p|²/m is under 0.01 eV. The first transition at that point whose mean Kane energy is 1 eV or more lies 0.95 eV higher.", "Some polarisation reaches 1 per μm at 1.75 eV, and at 2.16 eV all of them do, a spread of 0.41 eV. By axis, it is first reached at 1.75 eV along a, 2.02 eV along b and 2.16 eV along c.", "Up to 9 eV, the mean ε₂, smoothed by 0.1 eV, has peaks of 8.1 at 3.5 eV and 6.2 at 5.4 eV.", "Light of 589 nm lies above the direct gap, so the index there is the real part of a complex one, which we haven't tested and which can change fast with the wavelength. The mean index rises by 0.0303 from 656 to 486 nm, for an Abbe number of 60.3, which doesn't count, since the crystal absorbs at or near those wavelengths.", "Sunlight (AM1.5G) offers 28.6 mA/cm² above the band gap of 1.51 eV, of which a film 500 nm thick on a mirror, with no reflection at its front, absorbs 21.1. With only the radiative loss of a perfect absorber with that gap, a film's efficiency would be 23.4%.", "The remaining notes are on the crystal's structure and ground state.", "At its size, the gap in r²SCAN+rVV10 is typically 20 to 40% too narrow, by our tests, and can be under half the real one."]}, "run_times": {"this_property": ["HSE06 single point with band energies (16 atoms, 32 k-points, bands at 1 k-point): 26 s on 32 vCPUs (Intel Xeon).", "r²SCAN+rVV10 single point with independent-particle optics (16 atoms, 36 k-points, 18-point k-mesh for the optics, 150 bands, k·p interpolation between the k-points): 2.7 min on 4 vCPUs (Intel Xeon).", "r²SCAN+rVV10 single point with independent-particle optics (16 atoms, 36 k-points, 1 k-point for the optics, 27 empty bands): 94 s on 4 vCPUs (Intel Xeon).", "Together these used 31 vCPU-minutes."]}}